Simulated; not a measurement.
{"formula": "Ti3Te2", "space_group": "I4/mmm", "property": "Bader charges", "method": {"name": "r²SCAN+rVV10, with Bader's analysis of the density", "program": "our DFT code", "known_error": "In our tests on over 100 crystals, our DFT code's and VASP's mean charges of an element differed by 0.01 e in the median, and by about 0.3 e at most, in perchlorates, where our DFT code's match a calculation with all the electrons."}, "notes": ["A Bader charge is not an oxidation state: in a salt it's usually smaller, and in an alloy it also counts how the atoms share the space.", "Our own script averages the atoms' charges, and gives any maximum of the density on a bond between two like atoms of a non-metal or metalloid to those atoms.", "Electrons between the atoms, as in an electride, count as an atom's unless the density has a maximum there.", "The values leave out spin–orbit coupling."], "caution": "The crystal's structure or ground state is in some doubt; see the notes after the results.", "values": {"mean_charges_e": {"Ti": 0.7, "Te": -1.05}, "mean_basin_volumes_Å3": {"Ti": 14.6, "Te": 33.2}}, "structure": {"cell": {"a": 3.524, "c": 17.754}, "sites": [["Ti", "2a", 0, 0, 0], ["Ti", "4e", 0, 0, 0.4141], ["Te", "4e", 0, 0, 0.1597]], "relaxed_in": "r²SCAN+rVV10", "starting_structure": "a calculated one from the Alexandria database"}, "ground_state": {"method": "r²SCAN+rVV10", "program": "our DFT code", "energy_above_hull_meV_per_atom": 75, "magnetic_order": "antiferromagnetic"}, "notes_on_the_results": {"notes": ["The remaining notes are on the crystal's structure and ground state.", "Only some starts reach its moments, and DFT often gives such a metal moments that the real one lacks, so this one's may not be real."]}, "run_times": {"this_property": ["Our DFT code, r²SCAN+rVV10 single point with Bader charges (10 atoms, 400 k-points, spin-polarised): 75 s on 16 vCPUs (AMD EPYC)."]}}